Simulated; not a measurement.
{"what": "The least recoil energy that knocks C off a surface, as in sputtering and in the ion step of plasma atomic layer etching", "surface": "4H-SiC(0001), with one H on each top Si atom", "kick": "It's given to the C atom, 25° from the outward normal, towards one azimuth that was drawn at random from those with no atom straight ahead.", "series": "Other records change the material, its ending, the modifier, its coverage, the kicked atoms or the angle.", "method": "Born–Oppenheimer molecular dynamics in plane-wave PAW DFT, with r²SCAN in VASP, a cutoff of 400 eV and no dipole correction. It has a shifted 2×2 mesh, Gaussian smearing of 0.08 eV, whose free energy it follows, and the PAW files C, H and Si.", "search": "The kicked atoms are given one common velocity, and the rest start still, at 0 K. Velocity Verlet moves them on VASP's forces, with no thermostat and a time step that keeps each move under about 0.1 Å. As bonds stretch, the electrons are solved again from spin-polarised starts, and a lower state is taken. A trial near the threshold then goes back to about where that state became the lower. The energy that it still gains is added to the outward motion of the kicked atoms and their ligands. A trial ends once the leading atom has turned back, or has come clear, with whatever it carries, by 2.5 Å more than the covalent radii's sum and at least 4 Å, or by 0.8 Å less once it's over the whole slab and pulled by under 0.2 eV/Å. One that does neither in 1.6 ps or 700 steps, or that nears the slab's next image, counts as not leaving. One that is clear counts as leaving if it has energy to spare. That is its kinetic energy along the normal, less the binding that remains and the numerical drift of the total energy, of which a hot molecule, or one with atoms that weren't kicked, is charged only its rise's share. The binding comes from the slab and the fragment calculated apart, each neutral and as it stands. Kicks are tried until one that takes it off and one that doesn't lie within 6%. That assumes that a stronger kick never does less, which can fail where the atom runs into others or can take them with it. Where that seemed likely, a weaker kick was tried too.", "limits": "This is one site and one direction, and counts only the first flight. What leaves is taken to be neutral, and the electrons stay in their lowest state that was found. Their total spin is free to change, which a real flight may be too quick for, and would then cost more. There are no vibrations, which would spread the threshold, and no spin–orbit coupling, which would lower it for a heavy open-shell atom. It isn't the ion energy at which sputtering begins, since an ion passes on only part of its energy, and that has to be turned outwards.", "check_against_measurements": "Three thresholds in r²SCAN were checked against electron-beam damage. A threshold's largest part is the energy to free an atom, which was checked by 24 elements' cohesive energies, without zero-point or spin–orbit terms. In r²SCAN those are a mean of 0.36 eV (6%) off, and the differences between elements 0.51 eV (25%), of which 94% have the right sign. The three thresholds meet the marks that were set beforehand, and those differences miss theirs, of 20%. Neither check has a surface of this sort, so it's unchecked.", "slab": "C₄₈H₂₄Si₄₈, over 98 Å². The slab was cut from the bulk crystal, with 4 bilayers and an H-capped back. The lowest bilayer and its H are held. It ends on a hexagonally stacked bilayer, which is one of this polytype's two sorts of terrace. Its lattice is r²SCAN+rVV10's, from our DFT code. Its free atoms were relaxed in r²SCAN in VASP, to a largest force of 0.01 eV/Å.", "threshold_in_r²SCAN": {"eV": 19.2, "between_eV": [18.66, 19.69], "found": "as the middle of those two kicks, to within 2.7%", "the_C_leaves_just_above_it_as": "C", "ratio_to_the_frozen_removal_energy": 1.45}, "the_kicked_atoms": {"about": "In r²SCAN, before the kick. Bonds are judged by distance, up to 1.25 times the covalent radii's sum, but none is counted between a compound's cations, and only one for an H on a non-metal. Bader's charges scatter by about 0.1 e between like atoms, and divide a bond between the host's own atoms unreliably.", "kicked_mass_Da": 12.0, "depth_of_the_C_under_the_highest_atom_Å": 2.1, "bonds_to_the_rest_Å": {"C–Si": [1.88, 1.88, 1.88, 1.9]}, "in_the_way": "Going straight, a kicked C would pass 1.55 Å from Si 88. They're 1.88 Å apart at rest, and their covalent radii sum to 1.87. So it probably has to squeeze past, and the threshold may not be a measure of its bonds alone.", "Bader_charges_e": {"the_kicked_C": -2.73, "mean_of_the_atoms_that_hold_it": {"Si": 2.7}}, "the_slab's_gap_on_these_k_points_eV": 3.14}, "frozen_removal_energy": {"about": "The energy to take the kicked atoms far away with every atom frozen, theirs and the slab's, as single points on the r²SCAN structure. The slab and the free atoms are each neutral, and each the lowest that a few starting spins led to. The other methods start from r²SCAN's electronic states, and only rVV10 has long-range dispersion. Nothing relaxes, so it's more than a desorption energy.", "eV": {"r²SCAN": 13.23, "r²SCAN+rVV10": 13.32, "PBEsol": 13.35, "RPBE": 12.4, "HSE06": 13.4}, "the_methods": "agree that it costs energy", "spread_eV": 1.0, "spread_%_of_r²SCAN's": 7.6, "moments_in_r²SCAN_μB": {"free C": 2, "the slab that is left": 2.0}}, "trials_in_r²SCAN": [{"kick_eV": 18.66, "outcome": "the C turned back", "after_fs": 105, "steps_calculated": 110, "highest_rise_Å": 4.14, "gained_by_changes_of_spin_state_eV": 0.08, "drift_of_the_total_energy_%_of_the_kick": 0.2}, {"kick_eV": 19.69, "outcome": "C leaves", "after_fs": 81, "steps_calculated": 92, "highest_rise_Å": 5.09, "kinetic_energy_along_the_normal_eV": 0.49, "binding_that_remains_eV": 0.13, "spare_eV": 0.33, "gained_by_changes_of_spin_state_eV": 0.04, "drift_of_the_total_energy_%_of_the_kick": 0.2}, {"kick_eV": 20.77, "outcome": "C leaves", "after_fs": 66, "steps_calculated": 80, "highest_rise_Å": 5.28, "kinetic_energy_along_the_normal_eV": 1.39, "binding_that_remains_eV": 0.1, "spare_eV": 1.24, "gained_by_changes_of_spin_state_eV": 0.1, "drift_of_the_total_energy_%_of_the_kick": 0.2}], "the_slowest_flight_that_left": {"about": "In r²SCAN, after the kick of 19.69 eV. The rise, the kinetic energy and the pull are along the normal, for the centre of mass of the kicked atoms with any ligands that hung on them, less any that have broken away. Their moment is that within the PAW spheres, which hold only part of it.", "columns": ["fs", "rise_Å", "kinetic_energy_eV", "the_cell's_potential_energy_eV", "pull_back_eV_per_Å", "moment_μB"], "rows": [[3.64, 0.57, 13.87, 3.3, 5.64, 0.0], [7.17, 1.07, 11.56, 6.39, 3.88, 0.0], [10.47, 1.5, 9.6, 7.91, 5.37, 0.22], [14.91, 2.01, 6.98, 9.7, 4.74, 0.64], [20.56, 2.55, 4.52, 11.91, 4.23, 0.66], [26.66, 3.01, 2.81, 14.16, 3.15, 0.78], [35.49, 3.52, 1.53, 14.45, 1.86, 0.98], [47.46, 4.04, 0.93, 16.06, 0.68, 1.06], [60.97, 4.51, 0.64, 16.69, 0.56, 1.07], [77.66, 5.01, 0.49, 16.13, 0.07, 1.05]], "hardest_pull_eV_per_Å": 5.76, "at_a_rise_of_Å": 1.68, "as_C_comes_clear": {"angle_from_the_normal_deg": 25, "kinetic_energy_of_its_sideways_motion_eV": 0.11, "kinetic_energy_of_the_slab_eV": 3.13, "largest_move_of_an_atom_of_the_slab_Å": 0.97}}, "least_energy_of_a_particle_that_could_give_the_kick": {"about": "By the kinematics of one elastic head-on collision, from the r²SCAN threshold. They hold only for one direct hit from behind the atom, as by an electron that has crossed a thin foil, and aren't thresholds for a plasma's ions.", "an_ion_eV": {"He": 25.6, "Ne": 20.5, "Ar": 27.0, "Kr": 43.7, "Xe": 62.4}, "an_electron_keV": 96.0}, "tests_of_the_method": {"The frozen removal energy in r²SCAN on a Γ-centred 3×3 mesh": {"eV": 13.23, "difference_eV": 0.0, "difference_%": 0.0}}, "structure": {"about": "In Å, with atoms counted from 0.", "cell": [[10.652, 0.0, 0.0], [-5.326, 9.225, 0.0], [0.0, 0.0, 24.8]], "symbols": ["C", "C", "C", "C", "C", "C", "C", "C", "C", "C", "C", "C", "Si", "Si", "Si", "Si", "Si", "Si", "Si", "Si", "Si", "Si", "Si", "Si", "C", "C", "C", "C", "C", "C", "C", "C", "C", "C", "C", "C", "Si", "Si", "Si", "Si", "Si", "Si", "Si", "Si", "Si", "Si", "Si", "Si", "C", "C", "C", "C", "C", "C", "C", "C", "C", "C", "C", "C", "Si", "Si", "Si", "Si", "Si", "Si", "Si", "Si", "Si", "Si", "Si", "Si", "C", "C", "C", "C", "C", "C", "C", "C", "C", "C", "C", "C", "Si", "Si", "Si", "Si", "Si", "Si", "Si", "Si", "Si", "Si", "Si", "Si", "H", "H", "H", "H", "H", "H", "H", "H", "H", "H", "H", "H", "H", "H", "H", "H", "H", "H", "H", "H", "H", "H", "H", "H"], "positions": [[-2.663, 4.612, 3.098], [-2.663, 7.687, 3.098], [0.0, 0.0, 3.098], [0.0, 3.075, 3.098], [0.0, 6.15, 3.098], [2.663, 1.537, 3.098], [2.663, 4.612, 3.098], [2.663, 7.687, 3.098], [5.326, 0.0, 3.098], [5.326, 3.075, 3.098], [5.326, 6.15, 3.098], [7.989, 1.537, 3.098], [-1.775, 6.15, 3.729], [3.551, 0.0, 3.729], [0.888, 1.537, 3.729], [0.888, 4.612, 3.729], [0.888, 7.687, 3.729], [3.551, 3.075, 3.729], [3.551, 6.15, 3.729], [8.876, 0.0, 3.729], [6.214, 1.537, 3.729], [6.214, 4.612, 3.729], [-4.438, 7.687, 3.729], [-1.775, 3.075, 3.729], [-1.775, 6.15, 5.618], [3.551, 0.0, 5.618], [0.888, 1.537, 5.618], [0.888, 4.612, 5.618], [0.888, 7.687, 5.618], [3.551, 3.075, 5.618], [3.551, 6.15, 5.618], [8.877, 0.0, 5.618], [6.214, 1.537, 5.618], [6.214, 4.612, 5.618], [-4.438, 7.687, 5.618], [-1.775, 3.075, 5.618], [-2.663, 4.612, 6.244], [-2.663, 7.687, 6.244], [0.0, 0.0, 6.244], [0.0, 3.075, 6.244], [0.0, 6.15, 6.244], [2.663, 1.537, 6.244], [2.663, 4.612, 6.244], [2.663, 7.687, 6.244], [5.326, 0.0, 6.244], [5.326, 3.075, 6.244], [5.326, 6.15, 6.244], [7.989, 1.537, 6.244], [-2.662, 4.612, 8.13], [-2.662, 7.687, 8.13], [0.001, 0.0, 8.13], [0.001, 3.075, 8.13], [0.001, 6.15, 8.13], [2.664, 1.537, 8.13], [2.664, 4.612, 8.13], [2.664, 7.687, 8.13], [5.327, 0.0, 8.13], [5.327, 3.075, 8.13], [5.327, 6.15, 8.13], [7.99, 1.537, 8.13], [-0.887, 4.612, 8.763], [-0.887, 7.687, 8.763], [1.776, 0.0, 8.763], [1.776, 3.075, 8.763], [1.776, 6.15, 8.763], [4.439, 1.537, 8.763], [4.439, 4.612, 8.763], [4.439, 7.687, 8.763], [7.102, 0.0, 8.763], [7.102, 3.075, 8.763], [-3.55, 6.15, 8.763], [-0.887, 1.537, 8.763], [-0.887, 4.612, 10.658], [-0.887, 7.687, 10.658], [1.776, 0.0, 10.658], [1.776, 3.075, 10.658], [1.776, 6.15, 10.658], [4.439, 1.537, 10.658], [4.439, 4.612, 10.658], [4.439, 7.687, 10.658], [7.102, 0.0, 10.658], [7.102, 3.075, 10.658], [-3.55, 6.15, 10.658], [-0.887, 1.537, 10.658], [-2.662, 4.612, 11.272], [-2.662, 7.687, 11.272], [0.001, 0.0, 11.272], [0.001, 3.075, 11.272], [0.001, 6.15, 11.272], [2.664, 1.537, 11.272], [2.664, 4.612, 11.272], [2.664, 7.687, 11.272], [5.327, 0.0, 11.272], [5.327, 3.075, 11.272], [5.327, 6.15, 11.272], [7.99, 1.537, 11.272], [-2.663, 4.612, 2.0], [-2.663, 7.687, 2.0], [0.0, 0.0, 2.0], [0.0, 3.075, 2.0], [0.0, 6.15, 2.0], [2.663, 1.537, 2.0], [2.663, 4.612, 2.0], [2.663, 7.687, 2.0], [5.326, 0.0, 2.0], [5.326, 3.075, 2.0], [5.326, 6.15, 2.0], [7.989, 1.537, 2.0], [-2.662, 4.612, 12.761], [-2.662, 7.687, 12.761], [0.001, 0.0, 12.761], [0.001, 3.075, 12.761], [0.001, 6.15, 12.761], [2.664, 1.537, 12.761], [2.663, 4.612, 12.761], [2.663, 7.687, 12.761], [5.327, -0.001, 12.761], [5.327, 3.074, 12.761], [5.327, 6.149, 12.761], [7.99, 1.537, 12.761]], "held_atoms": [0, 1, 2, 3, 4, 5, 6, 7, 8, 9, 10, 11, 12, 13, 14, 15, 16, 17, 18, 19, 20, 21, 22, 23, 96, 97, 98, 99, 100, 101, 102, 103, 104, 105, 106, 107], "kicked_atoms": [72], "direction_of_the_kick": [0.413, 0.09, 0.906], "moves_of_over_0.2_Å_by_the_end_of_the_trial_at_19.69_eV": {"Si 61": [0.05, -0.04, 0.2], "Si 63": [-0.07, 0.02, 0.2], "Si 64": [-0.06, 0.01, 0.21], "Si 71": [0.04, 0.07, 0.19], "C 72": [1.43, -0.45, 5.09], "C 73": [0.06, 0.08, 0.23], "C 76": [0.05, 0.02, 0.22], "C 83": [0.04, -0.02, 0.19], "Si 84": [0.2, 0.01, -0.31], "Si 87": [0.38, -0.56, 0.7], "Si 88": [0.36, 0.54, 0.63], "Si 90": [0.07, 0.04, 0.19], "H 108": [0.22, 0.0, -0.27], "H 110": [0.07, -0.4, 0.03], "H 111": [-0.08, 0.81, -0.37], "H 112": [0.08, -0.08, 0.45], "H 113": [0.44, -0.21, 0.0], "H 114": [0.13, 0.06, 0.19], "H 115": [0.42, 0.25, 0.0], "H 116": [0.07, 0.44, 0.01]}}, "run_times": ["r²SCAN relaxation in VASP (120 atoms): 690 s on 32 vCPUs (Intel Xeon).", "single point in VASP (r²SCAN), 6 runs (119 to 120 atoms): 85 to 963 s each on 32 vCPUs (AMD EPYC, Intel Xeon).", "single points of a free atom or molecule in VASP, in several spin states (r²SCAN) (1 atoms): 94 s on 16 vCPUs (AMD EPYC).", "a leg of a r²SCAN trajectory in VASP, 10 runs (120 atoms): 902 to 4,720 s each on 32 vCPUs (AMD EPYC, Intel Xeon).", "single points in VASP (r²SCAN, r²SCAN+rVV10, PBEsol, RPBE), 2 runs (119 to 120 atoms): 149 to 366 s each on 32 vCPUs (Intel Xeon).", "single points of a free atom or molecule in VASP, in several spin states (r²SCAN, r²SCAN+rVV10, PBEsol, RPBE) (1 atoms): 43 s on 16 vCPUs (AMD EPYC).", "r²SCAN single point in VASP, with Bader's charges by critic2 (120 atoms): 109 s on 32 vCPUs (AMD EPYC).", "single points in VASP (r²SCAN, HSE06), 2 runs (119 to 120 atoms): 1,027 to 11,517 s each on 32 vCPUs (AMD EPYC).", "single points of a free atom or molecule in VASP, in several spin states (r²SCAN, HSE06) (1 atoms): 45 s on 16 vCPUs (AMD EPYC)."]}